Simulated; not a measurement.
{"formula": "YHf4N6", "space_group": "Cmcm", "property": "optical response and colour of a metal", "method": {"name": "r²SCAN", "program": "dft", "known_error": "In our tests on 21 metals, its reflectance near 633 nm missed the measured one by 4 percentage points in the median, but by 19 to 28 in copper, TiN and AuAl₂, and in an earlier test by 38 in VN."}, "notes": ["The spectrum is that of independent particles, without local fields or spin–orbit coupling. The free electrons' damping isn't calculated, but taken as 0.1 eV. The transitions between bands are smeared by 0.1 eV, and their lifetimes, which would smooth peaks and dips, are left out.", "A reflectance is a flat surface's at normal incidence, and the colour is that of its mirror reflection in daylight. They and ε are means over polarisations. The film is free-standing and has that mean ε, and the sunlight is AM1.5G. The sphere is far smaller than the wavelength, and a value for a range is a mean over photon energy. The dip is the lowest clear local minimum from 390 to 750 nm, and its place is only rough.", "The lowest plasmon is taken as the first energy at which ε₁ rises through zero with an ε₂ under 2, or under 5 if that zero is sharp. The strongest peak of energy loss can lie far higher."], "structure": {"cell": {"a": 3.169, "b": 10.584, "c": 16.274}, "sites": [["Y", "4c", 0, 0.148, 0.25], ["Hf", "8f", 0, 0.1067, 0.638], ["Hf", "8f", 0, 0.3694, 0.548], ["N", "4a", 0, 0, 0], ["N", "4c", 0, 0.8088, 0.25], ["N", "8f", 0, 0.2709, 0.0815], ["N", "8f", 0, 0.466, 0.6588]], "relaxed_in": "r²SCAN", "starting_structure": "a calculated one from the Alexandria database"}, "values": {"unscreened_plasma_energy_of_free_electrons_eV": 3.01, "least_unscreened_plasma_energy_over_polarisations_eV": 1.57, "polarisation_of_plasmon_and_onset": "along a", "lowest_plasmon_eV": 1.57, "interband_onset_eV": 0.58, "width_of_clear_window_above_plasmon_eV": 0.17, "reflectance_percent": {"450 nm": 22, "550 nm": 16, "633 nm": 11, "650 nm": 10}, "permittivity_at_633_nm": {"ε1": 3.9, "ε2": 0.91}, "dip_in_reflectance": {"wavelength_nm": 660, "reflectance_percent": 10}, "interband_ε2": {"0.5 eV": 7.4, "0.75 eV": 13, "1 eV": 12, "1.25 eV": 5.8, "1.5 eV": 3.6, "2 eV": 0.76, "3 eV": 1.0, "5 eV": 8.1}, "colour_CIELAB": {"L*": 47, "a*": -3, "b*": -13, "C*": 13}, "sunlight_absorbed_by_an_opaque_piece_percent": 65, "daylight_through_a_10_nm_film_percent": 86, "width_of_hyperbolic_range_eV": 0.29, "absorption_of_a_small_sphere_in_water_um2_per_um3": {"400 to 700 nm": 2.9, "700 to 1350 nm": 18}, "mean_interband_ε2_from_800_to_2500_nm": 9.1}, "ground_state": {"method": "r²SCAN", "program": "dft", "energy_above_hull_meV_per_atom": 0, "magnetic_order": "none"}, "notes_on_the_results": {"notes": ["The free electrons' plasma energy is 3.01 eV (4.6 along a, 1.9 along b and 1.6 along c). The plasmon is given for light polarised along a, where the crystal conducts best. With the transitions between bands, the lowest plasmon lies at 1.57 eV, where that polarisation's ε₁ rises through zero and ε₂, with the free electrons' part, is 1.3. By axis, the lowest plasmons are: 1.57 eV along a, 1.81 eV (a zero at 0.30 eV is too damped) along b and none under 8 eV (a zero at 0.40 eV is too damped) along c.", "Up to 8 eV, the mean ε₂ of the transitions between bands has local peaks of 16 at 0.8 eV and 8.7 at 4.1 eV. For light polarised along a, the ε₂ of the transitions between bands first reaches 1 at 0.58 eV. It stays under 1 from the plasmon up to 1.74 eV, which is a clear window of 0.17 eV.", "At 633 nm, by axis, ε is 2.9 + 1.4i along a, 1.9 + 0.58i along b and 6.8 + 0.79i along c. Depending on the polarisation, it reflects 9% along a, 4% along b and 20% along c, a contrast of 16 points.", "Between 0.5 and 5 eV, a small sphere of it in water absorbs with its most prominent peak at 1.68 eV, where its cross-section for each volume is 54 μm² per μm³ and ε is −3.2 + 1.1i for the polarisation that absorbs most. The sphere's plasmon needs ε₁ near −3.5 and a small ε₂.", "From 1.18 eV to 1.47 eV the crystal is hyperbolic: ε₁ is negative for one polarisation and positive for another, and in both larger in size than ε₂. The loss matters least at 1.37 eV, where ε is −2.9 + 1.3i along a, −5.0 + 14i along b and 4.8 + 2.2i along c. Its lower end is set by the positive ε₁, and just beyond it ε is 3.4 + 3.4i along c. Its upper end is set by the negative ε₁, and just beyond it ε is −1.2 + 1.3i along a. The next widest such range is from 1.51 to 1.76 eV."]}, "run_times": {"this_property": ["r²SCAN single point with independent-particle optics (22 atoms, 216 k-points, 137 empty bands): 2.4 h on 16 vCPUs (AMD EPYC)."]}}